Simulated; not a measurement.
{"formula": "Ge(BF4)2", "space_group": "C2/m", "property": "Bader charges", "method": {"name": "r²SCAN+rVV10, with Bader's analysis of the density", "program": "our DFT code", "known_error": "In our tests on over 100 crystals, our DFT code's and VASP's mean charges of an element differed by 0.01 e in the median, and by about 0.3 e at most, in perchlorates, where our DFT code's match a calculation with all the electrons."}, "notes": ["A Bader charge is not an oxidation state: in a salt it's usually smaller, and in an alloy it also counts how the atoms share the space.", "Our own script averages the atoms' charges, and gives any maximum of the density on a bond between two like atoms of a non-metal or metalloid to those atoms.", "The remaining notes are on the crystal's structure and ground state.", "The gap of a halide in r²SCAN+rVV10 is typically 25 to 35% too narrow, by our tests."], "caution": "The crystal's structure or ground state is in some doubt; see the notes after the results.", "values": {"mean_charges_e": {"Ge": 1.65, "B": 2.52, "F": -0.84}, "mean_basin_volumes_Å3": {"Ge": 14.5, "B": 1.0, "F": 12.9}}, "structure": {"cell": {"a": 9.254, "b": 5.004, "c": 5.554, "beta": 110.54}, "sites": [["Ge", "2a", 0, 0, 0], ["B", "4i", 0.2027, 0, 0.69], ["F", "4i", 0.163, 0, 0.4203], ["F", "4i", 0.3619, 0, 0.8052], ["F", "8j", 0.137, 0.2237, 0.7658]], "relaxed_in": "r²SCAN+rVV10", "starting_structure": "a calculated one from the Alexandria database"}, "ground_state": {"method": "r²SCAN+rVV10", "program": "our DFT code", "energy_above_hull_meV_per_atom": 40, "magnetic_order": "none"}, "notes_on_the_results": {"notes": ["The remaining notes are on the crystal's structure and ground state.", "The crystal's relaxation moved far from the starting structure.", "Another structure of this formula, one built by analogy with a form of SnB₂F₈, in space group C2, whose strongest bonds, judged by their lengths, form layers, lies 39 meV per atom below the crystal."]}, "run_times": {"this_property": ["Our DFT code, r²SCAN+rVV10 single point with Bader charges (11 atoms, 360 k-points): 7 s on 16 vCPUs (AMD EPYC)."]}}